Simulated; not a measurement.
{"formula": "FeCuAl2", "space_group": "P4/mmm", "property": "magnetic moments under pressure", "method": {"name": "r²SCAN, from cells of slightly less and more volume with the shape and atoms relaxed, at 0 K", "program": "dft", "known_error": "In our tests of r²SCAN on three strongly magnetic metals, the net moment's fall with pressure was within 12% of the measured one in two of them, but three times too small in YFe₂, and in 29 crystals whose d ln m/d ln V was 1 or more, another meta-GGA found no magnetic order in half, and typically differed by a factor of two in the rest."}, "notes": ["The remaining notes are on the crystal's structure and ground state.", "r²SCAN can give a metal moments that are too large, or that the real one lacks, and can choose the wrong order."], "structure": {"cell": {"a": 2.937, "c": 5.739}, "sites": [["Fe", "1a", 0, 0, 0], ["Cu", "1b", 0, 0, 0.5], ["Al", "2h", 0.5, 0.5, 0.2339]], "relaxed_in": "r²SCAN", "starting_structure": "a calculated one from the Alexandria database"}, "values": {"log_moment_slope_with_log_volume": 3.0, "hydrostatic_bulk_modulus_GPa": 135}, "ground_state": {"method": "r²SCAN", "program": "dft", "energy_above_hull_meV_per_atom": 0, "magnetic_order": "antiferromagnetic"}, "notes_on_the_results": {"notes": ["With 2% less and more volume (steps of 0.02 in ln V), and the shape and atoms relaxed, in the same magnetic order, the pressure changes by +2.82 and −2.58 GPa, which is a bulk modulus of 135 GPa. Each 1% of volume changes a by 0.30% and c by 0.39%.", "The integral of the spin density's size, which is 0.40 μB per atom, changes by −6.16% when squeezed and by +5.84% when stretched, so d ln m/d ln V is 3.00."]}, "run_times": {"this_property": ["r²SCAN relaxation in a fixed cell, 5 runs (8 atoms, 864 k-points, spin-polarised): from 8 s (1 step) to 14 s (3 steps) on 16 vCPUs (AMD EPYC), summing to 59 s."]}}